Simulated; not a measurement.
{"formula": "Rh2CdIn", "space_group": "Fm-3m", "property": "Bader charges", "method": {"name": "r²SCAN, with Bader's analysis of the density", "program": "our DFT code", "known_error": "In our tests on over 100 crystals, our DFT code's and VASP's mean charges of an element differed by 0.01 e in the median, and by about 0.3 e at most, in perchlorates, where our DFT code's match a calculation with all the electrons."}, "notes": ["A Bader charge is not an oxidation state: in a salt it's usually smaller, and in an alloy it also counts how the atoms share the space.", "Our own script averages the atoms' charges, and gives any maximum of the density on a bond between two like atoms of a non-metal or metalloid to those atoms.", "Electrons between the atoms, as in an electride, count as an atom's unless the density has a maximum there."], "structure": {"cell": {"a": 6.386}, "sites": [["Rh", "8c", 0.25, 0.25, 0.25], ["Cd", "4a", 0, 0, 0], ["In", "4b", 0.5, 0.5, 0.5]], "relaxed_in": "r²SCAN", "starting_structure": "a calculated one from the Open Quantum Materials Database"}, "values": {"mean_charges_e": {"Rh": -0.54, "Cd": 0.4, "In": 0.68}, "mean_basin_volumes_Å3": {"Rh": 17.7, "Cd": 14.7, "In": 15.0}}, "ground_state": {"method": "r²SCAN", "program": "our DFT code", "energy_above_hull_meV_per_atom": 0, "magnetic_order": "none"}, "run_times": {"this_property": ["Our DFT code, r²SCAN single point with Bader charges (4 atoms, 15×15×15 k-mesh): 6 s on 4 vCPUs (AMD EPYC)."]}}